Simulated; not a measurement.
{"formula": "CrRh2Te4", "space_group": "C2/m", "property": "core-level shift in X-ray photoemission", "of": {"line": "Cr 2p", "reference": "chromium, in space group 229"}, "method": {"name": "r²SCAN without spin–orbit coupling, with a core electron lifted to the Fermi level on one atom in a supercell of 42 atoms, and the valence electrons relaxed (ΔSCF). Our own script subtracts the reference crystal's result", "program": "VASP 6.6.1", "known_error": "Our only tests on magnets were ten lines of Fe, Co, Ni, NiO, Co₃Sn₂S₂, CuBi₂O₄ and VN (to which r²SCAN gives moments), of which divalent Cu's lay 1.5 eV below the measured one, and the others from 0.7 below to 0.4 above, while in ionic oxides without moments most lines were about 1 eV too high."}, "notes": ["A positive shift is a higher binding energy than the reference's. The initial-state part is from the level's depth in the ground state, and the screening part is positive where the hole is screened less well than in the reference. Satellites, vibrations and surfaces are left out.", "The level's depth is from the crystal's own cell, and the screening part from two runs of the supercell with the same settings, with the hole and without. There the hole's atom is a species of its own, and the others may have softer PAW files.", "The reference was calculated at its measured structure.", "The remaining notes are on the crystal's structure and ground state.", "A non-collinear magnetic order, of which none was calculated, may be lower.", "r²SCAN can give a metal moments that are too large, or that the real one lacks, and can choose the wrong order."], "structure": {"cell": {"a": 13.431, "b": 4.037, "c": 7.032, "beta": 120.96}, "sites": [["Cr", "2a", 0, 0, 0], ["Rh", "4i", 0.2529, 0, 0.2632], ["Te", "4i", 0.1334, 0, 0.4688], ["Te", "4i", 0.3666, 0, 0.0343]], "relaxed_in": "r²SCAN", "starting_structure": "a calculated one from the Materials Project"}, "values": {"binding_energy_from_the_fermi_level_eV": 573.12, "binding_energy_shift_eV": -1.14, "initial_state_part_eV": -1.39, "screening_part_eV": 0.25, "counted_from": "the Fermi level", "reference_counted_from": "the Fermi level"}, "ground_state": {"method": "r²SCAN", "program": "our DFT code", "energy_above_hull_meV_per_atom": 12, "magnetic_order": "antiferromagnetic"}, "notes_on_the_results": {"notes": ["The spins were started in the crystal's antiferromagnetic order. The reference, chromium, is calculated with no moments allowed, so any shift includes what the moments themselves do. The calculated moment on Cr, if it is real, would split the line into a multiplet. That is left out, since the level is averaged over both spins, so a spectrum's tallest peak may lie elsewhere. The hole changes its atom's valence moment from 3.5 to 4.1 μB. A real line then has satellites, and this is the energy of its best screened part."]}, "run_times": {"this_property": ["VASP, r²SCAN ground state with its core levels, 2 runs: 15 s (1 atom, 26×26×26 k-mesh) and 16 min (14 atoms, 288 k-points, spin-polarised) on 16 vCPUs.", "VASP, r²SCAN ΔSCF core-level binding energy from a ground state and a core-hole run, 2 runs: 8.5 min (32 atoms, 4×4×4 k-mesh) and 34 min (42 atoms, 30 k-points, spin-polarised) on 16 vCPUs (AMD EPYC).", "Together these used 16 vCPU-hours.", "Its runs, timed or not, include those on its reference."]}}